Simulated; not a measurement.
{"formula": "Fe10O9F11", "space_group": "Pm", "property": "effective masses", "method": {"name": "r²SCAN+U without spin–orbit coupling or phonons, as the bare bands' conductivity masses, averaged over each edge's carriers at 300 K", "program": "The DFT code and BoltzTraP2 26.3.1"}, "notes": ["A carrier's mass is the harmonic mean over directions.", "The distance to the next band is the least at one k-point, among the states within 0.1 eV of the edge.", "A density-of-states mass is that of one band with both spins which would hold as many carriers.", "The moments are held in their order, which a real crystal may have lost at 300 K. Another order, even of nearly the same energy, can halve or double a heavy mass.", "Values are capped at 50 mₑ. A heavier mass is only rough, and the interpolation's noise can make it far too light.", "These masses can depend strongly on the U, and with the same U two codes differed by a quarter in one of our tests. Real carriers in such a crystal may hop as small polarons, which are left out.", "Coordinates of k are in the reciprocal axes of the conventional cell.", "The remaining notes are on the crystal's structure and ground state.", "In our tests on five chlorides and bromides, the gap in r²SCAN with a U was up to 1.5 eV too narrow. We have tested no fluoride, whose gap may be several eV too narrow.", "r²SCAN+U can choose the wrong magnetic order, or give one to a crystal that really has none."], "caution": "Some of these results are doubtful; see the notes after them.", "values": {"electron_mass_mₑ": "over 50", "electron_masses_by_direction_mₑ": {"at 4° from c": 48, "at 4° from the normal to the bc plane": "over 50", "along b": "over 50"}, "electron_density_of_states_mass_mₑ": 18, "effective_density_of_conduction_states_at_300_K_per_cm3": 1.9e+21, "conduction_bottom_at": "zone-boundary point k = (0, 0.5, 0)", "distance_to_the_next_conduction_band_of_its_spin_eV": 0.0, "distance_to_the_conduction_bottom_of_the_other_spin_eV": 0.03, "hole_mass_mₑ": "over 50", "hole_masses_by_direction_mₑ": {"at 19° from [10−1]": "over 50", "at 19° from [101]": "over 50", "along b": "over 50"}, "hole_density_of_states_mass_mₑ": 15, "effective_density_of_valence_states_at_300_K_per_cm3": 1.5e+21, "valence_top_at": "zone-boundary point k = (0.5, 0.5, −0.5)", "distance_to_the_next_valence_band_of_its_spin_eV": 1.19, "distance_to_the_valence_top_of_the_other_spin_eV": 0.88}, "structure": {"cell": {"a": 4.676, "b": 15.258, "c": 4.686, "beta": 91.66}, "sites": [["Fe", "1a", 0, 0, 0], ["Fe", "1b", 0.4441, 0.5, 0.493], ["Fe", "2c", 0.0352, 0.4016, 0.9948], ["Fe", "2c", 0.4537, 0.2985, 0.5113], ["Fe", "2c", 0.5043, 0.0927, 0.4966], ["Fe", "2c", 0.9591, 0.2073, 0.942], ["O", "1a", 0.301, 0, 0.2968], ["O", "1a", 0.701, 0, 0.6933], ["O", "1b", 0.1878, 0.5, 0.7972], ["O", "2c", 0.176, 0.3018, 0.7917], ["O", "2c", 0.299, 0.3987, 0.3008], ["O", "2c", 0.6695, 0.2015, 0.6667], ["F", "1b", 0.7963, 0.5, 0.1951], ["F", "2c", 0.1874, 0.1096, 0.7821], ["F", "2c", 0.2681, 0.201, 0.2768], ["F", "2c", 0.687, 0.4012, 0.699], ["F", "2c", 0.7824, 0.3029, 0.1828], ["F", "2c", 0.7839, 0.1115, 0.1801]], "relaxed_in": "r²SCAN+U (U = 2.5 eV on Fe)", "starting_structure": "a calculated one from the Materials Project"}, "ground_state": {"method": "r²SCAN+U", "program": "dft", "energy_above_hull_meV_per_atom": 25, "magnetic_order": "ferrimagnetic"}, "notes_on_the_results": {"notes": ["Electrons, whose edge lies at the zone-boundary point k = (0, 0.5, 0): 48.3 mₑ at 4° from c, 85 at 4° from the normal to the bc plane and 100 along b, with a harmonic mean of 71. Their density-of-states mass, that of one band with both spins which would hold as many carriers as all their valleys do, is 18.0 mₑ. At the edge's own wavevector, the next band of its spin lies 0.05 eV higher. Among the states within 0.1 eV of the edge, that vertical distance falls to zero. The other spin's edge lies about 0.03 eV higher.", "Holes, whose edge lies at the zone-boundary point k = (0.5, 0.5, −0.5): 99 mₑ at 19° from [10−1], 140 at 19° from [101] and 42000 along b, with a harmonic mean of 170. Their density-of-states mass, that of one band with both spins which would hold as many carriers as all their valleys do, is 15.4 mₑ. At the edge's own wavevector, the next band of its spin lies 1.41 eV lower. Among the states within 0.1 eV of the edge, that vertical distance falls to about 1.19 eV. The other spin's edge lies about 0.88 eV lower."], "on_the_method": {"known_error": "We have no test on magnets or on bands as narrow as its electrons' and holes', whose masses depend strongly on the functional and the U, and whose real carriers often hop as small polarons."}}, "run_times": {"this_property": ["r²SCAN+U single point with band energies, 5 runs (30 atoms, 120 k-points, spin-polarised): from 57 s (bands at 5 k-points) to 6.4 min (bands at 320 k-points) on 16 vCPUs, summing to 18 min.", "BoltzTraP2, band interpolation and Boltzmann transport (30 atoms, 22 bands, 185 irreducible k-points): 6 s on 4 vCPUs (AMD EPYC).", "Together these used 4.9 vCPU-hours."]}}